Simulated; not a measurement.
{"formula": "Sr2Cu6P3", "space_group": "P-62m", "property": "electric field gradients and quadrupole couplings", "method": {"name": "r²SCAN", "program": "dft", "known_error": "In our tests on 74 crystals, 83 quadrupole couplings of various elements lay typically 10% from the measured ones, and within 25% four times in five, though small ones can be far off."}, "notes": ["The gradients are for atoms at rest. Vzz is the tensor's principal value of largest size. A coupling is the size of eQVzz/h, for the isotope's tabulated quadrupole moment Q (Stone, IAEA, INDC(NDS)-0833, 2021). A site's number counts its element's sites in the structure's order."], "caution": "Some of these results are doubtful; see the notes after them.", "structure": {"cell": {"a": 7.444, "c": 4.051}, "sites": [["Sr", "2c", "1/3", "2/3", 0], ["Cu", "3f", 0.1954, 0, 0], ["Cu", "3g", 0.7677, 0, 0.5], ["P", "3g", 0.3482, 0, 0.5]], "relaxed_in": "r²SCAN", "starting_structure": "a calculated one from the Alexandria database"}, "values": {"sites": {"Sr": {"Vzz_1e21_V_per_m2": 0.6, "asymmetry": 0.0, "isotope": "87Sr", "quadrupole_coupling_size_MHz": 4.4, "highest_NQR_line_MHz": 0.734}, "Cu1": {"Vzz_1e21_V_per_m2": -4.86, "asymmetry": 0.92, "Vzz_axis": "along c", "isotope": "63Cu", "quadrupole_coupling_size_MHz": 25.9, "highest_NQR_line_MHz": 14.6}, "Cu2": {"Vzz_1e21_V_per_m2": -4.39, "asymmetry": 0.14, "Vzz_axis": "at right angles to c (towards a neighbouring P)", "isotope": "63Cu", "quadrupole_coupling_size_MHz": 23.4, "highest_NQR_line_MHz": 11.7}, "P": {"Vzz_1e21_V_per_m2": 1.27, "asymmetry": 0.38}}}, "ground_state": {"method": "r²SCAN", "program": "dft", "energy_above_hull_meV_per_atom": 52, "magnetic_order": "none"}, "notes_on_the_results": {"notes": ["By Löwdin's projections, Cu1's d orbitals hold 9.77 electrons, and dxy + dx²−y² − (dxz + dyz)/2 − dz² is +0.04, with z along the axis of Vzz; Cu2's d orbitals hold 9.75 electrons, and dxy + dx²−y² − (dxz + dyz)/2 − dz² is +0.12, with z along the axis of Vzz. These counts move charge from anions to cations, so they compare only between sites with like neighbours, and to about 0.03 electron. A positive imbalance makes Vzz more positive, but uneven p orbitals, which aren't counted, often outweigh it.", "At Sr and P, a coarser mesh of k-points may change the gradient by up to a quarter, or by 0.04 × 10²¹ V/m² where it is small.", "Where the asymmetry is near 1, Vzz's sign and axis say little."]}, "run_times": {"this_property": ["r²SCAN single point with electric field gradients (11 atoms, 1,296 k-points): 18 s on 16 vCPUs (AMD EPYC).", "r²SCAN single point with electric field gradients (11 atoms, 588 k-points): 31 s on 4 vCPUs (AMD EPYC).", "r²SCAN single point (11 atoms, 588 k-points): 41 s on 4 vCPUs (AMD EPYC).", "Together these used 9.6 vCPU-minutes."]}}